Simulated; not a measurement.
{"formula": "Ag(C2H6N2S)(CN)", "space_group": "P-1", "property": "electronic permittivity and Born charges", "method": {"name": "HSE06 perturbation theory, with the ions held, on the structure from r²SCAN+rVV10", "program": "dft", "known_error": "In our tests of HSE06 on 19 crystals without moments, the electronic permittivity was typically 2% from the measured one, and at worst 35% too low, but no tested crystal was molecular or hydrogen-bonded."}, "notes": ["The indices and the reflectance, at normal incidence, hold well below the gap and above the vibrations, and the polarisability is by Clausius and Mossotti's relation. A single permittivity is a mean over directions, and the single index and the reflectance follow from the mean electronic permittivity. The principal indices are listed lowest first, and the birefringence is their spread.", "Tensors have x along a and y in the plane of a and b, and a Born tensor is that of the atom at its site's listed position, with a row for each direction of the field. An element's sites are numbered in the structure's order.", "The structure's stability wasn't tested in HSE06.", "The remaining notes are on the crystal's structure and ground state.", "r²SCAN+rVV10 puts Cu's and Ag's filled d levels too high, so such a compound's gap is typically 0.6 to 1.1 eV too narrow, and can close."], "values": {"electronic_permittivity": 3.06, "refractive_index": 1.75, "principal_refractive_indices": [1.619, 1.744, 1.877], "birefringence": 0.258, "reflectance_below_the_gap": 0.074, "electronic_polarisability_Å3_per_formula_unit": 15.1, "electronic_permittivity_tensor": [[2.89, 0.27, 0.06], [0.27, 3.2, -0.32], [0.06, -0.32, 3.09]], "born_charges_e": [{"site": "Ag", "mean": 0.73, "tensor": [[0.95, -0.12, 0.12], [-0.13, 0.79, 0.05], [0.16, -0.02, 0.43]]}, {"site": "C1", "mean": -0.11, "tensor": [[-0.32, 0.07, -0.3], [0.1, -0.31, -0.53], [-0.25, -0.29, 0.3]]}, {"site": "C2", "mean": 0.36, "tensor": [[0.23, -0.06, -0.03], [-0.01, 0.32, -0.3], [0.01, -0.29, 0.53]]}, {"site": "C3", "mean": 1.43, "tensor": [[0.53, 0.79, 0.58], [0.89, 1.86, -0.51], [0.41, -0.12, 1.9]]}, {"site": "N1", "mean": -0.96, "tensor": [[-0.59, -0.16, 0.11], [-0.15, -0.68, 0.35], [0.07, 0.28, -1.62]]}, {"site": "N2", "mean": -1.16, "tensor": [[-0.8, -0.58, -0.08], [-0.76, -1.78, 0.19], [-0.01, 0.18, -0.92]]}, {"site": "N3", "mean": -1.19, "tensor": [[-0.92, -0.33, -0.64], [-0.36, -0.95, -0.26], [-0.4, -0.12, -1.7]]}, {"site": "H1", "mean": 0.05, "tensor": [[0.07, -0.09, -0.03], [-0.13, 0.01, 0], [-0.02, 0.04, 0.07]]}, {"site": "H2", "mean": 0.51, "tensor": [[0.56, 0.2, 0.32], [0.27, 0.55, 0.53], [0.22, 0.35, 0.41]]}, {"site": "H3", "mean": 0.05, "tensor": [[0.13, 0.03, 0.02], [0, -0.03, 0.08], [0.02, -0.01, 0.06]]}, {"site": "H4", "mean": 0.49, "tensor": [[0.54, 0.31, -0.04], [0.24, 0.69, 0.02], [-0.06, 0.01, 0.23]]}, {"site": "H5", "mean": 0.65, "tensor": [[0.37, -0.13, 0.17], [-0.1, 0.31, -0.16], [0.15, -0.29, 1.28]]}, {"site": "H6", "mean": 0.0, "tensor": [[-0.09, 0, 0.03], [0.11, 0.04, 0.09], [-0.11, 0.08, 0.05]]}, {"site": "S", "mean": -0.84, "tensor": [[-0.67, 0.09, -0.22], [0.04, -0.82, 0.44], [-0.2, 0.21, -1.04]]}]}, "structure": {"cell": {"a": 3.979, "b": 9.26, "c": 9.59, "alpha": 115.69, "beta": 98.68, "gamma": 94.2}, "sites": [["Ag", "2i", 0.2078, 0.1416, 0.0207], ["C", "2i", 0.1232, 0.1192, 0.2231], ["C", "2i", 0.3102, 0.5852, 0.3804], ["C", "2i", 0.4184, 0.7202, 0.217], ["N", "2i", 0.0903, 0.1186, 0.3416], ["N", "2i", 0.2546, 0.6018, 0.2357], ["N", "2i", 0.3623, 0.1614, 0.6632], ["H", "2i", 0.1526, 0.473, 0.3578], ["H", "2i", 0.0964, 0.5115, 0.1385], ["H", "2i", 0.2401, 0.6876, 0.4776], ["H", "2i", 0.2428, 0.0701, 0.6786], ["H", "2i", 0.2993, 0.1577, 0.5541], ["H", "2i", 0.5798, 0.577, 0.4156], ["S", "2i", 0.3329, 0.7119, 0.0309]], "relaxed_in": "r²SCAN+rVV10", "starting_structure": "a measured one from the Crystallography Open Database"}, "ground_state": {"method": "r²SCAN+rVV10", "program": "dft", "energy_above_hull_meV_per_atom": 170, "magnetic_order": "none"}, "notes_on_the_results": {"notes": ["The remaining notes are on the crystal's structure and ground state.", "Its volume ends 7% smaller than in the measured structure from which it began. The calculation leaves out thermal and zero-point expansion."]}, "run_times": {"this_property": ["HSE06 single point (28 atoms, 12 k-points): 20 s on 16 vCPUs (Intel Xeon).", "HSE06 DFPT permittivity and Born charges with their ground state (28 atoms, 12 k-points, further k-points of its own for the field's response): 51 s on 16 vCPUs (AMD EPYC).", "Together these used 19 vCPU-minutes."]}}